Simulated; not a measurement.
{"formula": "PtGeO4", "space_group": "Cmmm", "property": "relaxed structure and formation energy", "method": {"name": "r²SCAN", "program": "our DFT code", "known_error": "On oxides and halides in our tests, it missed measured formation enthalpies by 0.07 eV per atom and volumes by 1% on average. Its competing phases and elements may have used any of our builds. Put on one zero, their energies agreed within 0.13 meV per atom in nine of ten, but about one magnetic run in fifty ended in another state."}, "notes": ["A learned potential took the relaxation's first steps, and DFT finished it. No distortion of lower symmetry was looked for, except any that an order of spins or orbitals brings, so the crystal may be unstable against one.", "The values with spin–orbit coupling rest on a further run, with no atom moved. All the others leave it out. In our tests on six compounds, our DFT code and VASP differed by 0.01 eV per atom on average in the coupling's effect on the formation energy.", "The hull is built from a list of measured and predicted phases of these elements, in the same method. Most of those were relaxed by a learned potential and then loosely by DFT, which in a few left the potential's cell as it was.", "In our tests the cohesive energies of 22 transition metals missed by 0.4 eV per atom on average, and a compound carries its elements' errors in proportion.", "A label such as O1 counts that element's sites, in the structure's order.", "The formation energy is relative to fcc Pt, diamond Ge and O₂ molecules.", "Its two gaps alone don't show whether spin–orbit coupling has inverted the bands."], "caution": "Some of these results are doubtful; see the notes after them.", "values": {"formation_energy_eV_per_atom": -1.18, "energy_above_hull_meV_per_atom": 41, "cohesive_energy_eV_per_atom": 4.67, "band_gap_eV": 0.0, "states_at_fermi_level_per_eV_per_atom": 0.012, "unenhanced_sommerfeld_coefficient_mJ_per_K2_per_mol_of_atoms": 0.03, "density_g_per_cm3": 9.07, "volume_Å3_per_atom": 10.12, "magnetic_order": "none", "formation_energy_with_spin_orbit_eV_per_atom": -1.198, "band_gap_with_spin_orbit_eV": 0.43, "dimensions_of_bonding": 3, "is_polar": false, "nearest_neighbours_Å": {"Ge–O": 1.88, "Pt–O": 1.99}, "neighbours": {"Pt": "6 O (4 at 1.99 and 2 at 2.00 Å) [PtO₆ octahedron, angles 81 to 99°]", "Ge": "6 O (2 at 1.88 and 4 at 1.91 Å) [GeO₆ octahedron, angles 75 to 105°]", "O1": "1 Ge at 1.88 Å and 2 Pt at 1.99 Å", "O2": "2 Ge at 1.91 Å and 1 Pt at 2.00 Å"}, "shortest_distances_of_other_pairs_Å": {"Pt–Pt": 3.03, "Ge–Ge": 3.03, "Pt–Ge": 3.51}, "lowest_mixture_of_other_formulas": [{"formula": "GeO2", "space_group": "P4_2/mnm", "share_of_atoms": 0.5, "formation_energy_eV_per_atom": -1.818, "structure_is_from": "the Materials Project"}, {"formula": "PtO2", "space_group": "Pnnm", "share_of_atoms": 0.5, "formation_energy_eV_per_atom": -0.625, "structure_is_from": "the Materials Project"}], "energy_above_that_mixture_meV_per_atom": 41}, "structure": {"cell": {"a": 6.326, "b": 6.338, "c": 3.029}, "sites": [["Pt", "2a", 0, 0, 0], ["Ge", "2c", 0.5, 0, 0.5], ["O", "4h", 0.203, 0, 0.5], ["O", "4i", 0, 0.3152, 0]], "relaxed_in": "r²SCAN", "before_relaxation": {"source": "a calculated one from the Open Quantum Materials Database", "space_group": "Cmmm", "cell": {"a": 6.346, "b": 6.361, "c": 3.068}, "sites": [["Pt", "2a", 0, 0, 0], ["Ge", "2c", 0.5, 0, 0.5], ["O", "4h", 0.2023, 0, 0.5], ["O", "4i", 0, 0.3153, 0]]}}, "notes_on_the_results": {"notes": ["The states at the Fermi level are averaged over about 0.1 eV. The mesh of k-points doesn't resolve so few, so they and the Sommerfeld coefficient are only rough.", "Through its 6 O, Pt shares edges with 2 Pt, and corners with 8 Ge. Through its 6 O, Ge shares edges with 2 Ge, and corners with 8 Pt.", "Another structure of this formula, one from Alexandria in space group C2/m, lies 57 meV per atom above the crystal.", "No lower state came from starting with parallel or opposed spins.", "Any gap is under 0.05 eV, as the valence and conduction bands touch or nearly do.", "Its bands, in r²SCAN, touch or overlap only slightly, and that functional can close a real gap."]}, "run_times": {"relaxation_and_ground_state": ["The learned potential PET-MAD, first guess at the structure, which DFT may not use (6 atoms): 10 s on 4 vCPUs (Intel Xeon).", "Our DFT code, r²SCAN single point, 13 runs: from 6 s (6 atoms, 300 k-points, light settings) to 15 s (12 atoms, 192 k-points, spin-polarised, light settings) on 4 vCPUs (Intel Xeon), summing to 2.1 min.", "Our DFT code, r²SCAN relaxation (6 atoms, 600 k-points, 5 steps): 15 s on 4 vCPUs (Intel Xeon).", "Our DFT code, r²SCAN single point with band energies, 3 runs (6 atoms, 700 k-points): from 7 s (bands at 22 k-points) to 16 s (bands at 528 k-points) on 4 vCPUs (Intel Xeon), summing to 30 s.", "Our DFT code, r²SCAN single point with band energies (6 atoms, 700 k-points, bands at 1,814 k-points): 18 s on 16 vCPUs (Intel Xeon).", "Our DFT code, r²SCAN single point with density of states (6 atoms, 432 k-points, 3,456-point k-mesh for the density of states): 14 s on 4 vCPUs (Intel Xeon).", "Our DFT code, r²SCAN+SOC single point with density of states (6 atoms, 432 k-points, 3,456-point k-mesh for the density of states): 9 s on 16 vCPUs (AMD EPYC).", "Our DFT code, r²SCAN+SOC single point with band energies, 2 runs (6 atoms, 432 k-points): 4 s (bands at 14 k-points) and 4 s (with a search for the band edges over many further k-points) on 16 vCPUs (AMD EPYC).", "Together these used 22 vCPU-minutes."]}}